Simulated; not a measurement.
{"formula": "ZnTe", "space_group": "P4_2/mnm", "property": "orbital make-up of the electronic states", "method": {"name": "r²SCAN+rVV10, with Löwdin's projections of the states", "program": "our DFT code", "known_error": "In our tests on 61 crystals, our DFT code and VASP agreed within 0.05 eV on a centre and 1 point on a share nine times in ten, but another choice of orbitals often changes a share by 10 to 60% of itself, and typically moves a centre by 0.1 eV, or by 0.3 for an early metal's d and 0.7 for a metal's p."}, "notes": ["Our DFT code projects the states on free atoms' orbitals, made orthogonal by Löwdin's method, and our own script averages over energy, so counts and shares are approximate.", "A shell's centre is the mean energy of the middle 80% of its filled states, over all its element's atoms, and its marks are the means around their 10% and 90% points. Its count includes its share of the bonds, so a formally empty shell has one too.", "In our tests against measurement (in arXiv:1505.05245 and arXiv:2007.11150), r²SCAN put the d states of Zn and Cd 1.6 to 3.2 eV too high.", "Energies are from the valence-band top, and states are counted down to −17 eV. A shell may have gaps between its marks, so its centre is a mean and needn't be a level. Weight in a distant band can pull a mark far out, and the centre too.", "The shares of the highest filled and the lowest empty state are means over any states that are degenerate with them. Those within 0.3 eV can differ, since a flatter band nearby can outweigh that state.", "These states are calculated without spin–orbit coupling, which would split Te 5p.", "The remaining notes are on the crystal's structure and ground state.", "The gap in r²SCAN+rVV10 is typically 20 to 30% too narrow, by our tests.", "With spin–orbit coupling a gap in r²SCAN+rVV10 is usually too narrow, so it needn't be nearer the real one than the gap without."], "caution": "Some of these results are doubtful; see the notes after them.", "structure": {"cell": {"a": 7.39, "c": 4.333}, "sites": [["Zn", "4f", 0.1718, 0.1718, 0], ["Te", "4g", 0.1888, 0.8112, 0]], "relaxed_in": "r²SCAN+rVV10", "starting_structure": "a calculated one from the Alexandria database"}, "values": {"filled_shells": {"Zn 3d": {"electrons_per_atom": 10.0, "centre_eV": -6.89, "lower_mark_eV": -7.1, "upper_mark_eV": -6.7}, "Te 5s": {"electrons_per_atom": 1.9, "centre_eV": -11.12, "lower_mark_eV": -11.7, "upper_mark_eV": -7.8}, "Te 5p": {"electrons_per_atom": 5.1, "centre_eV": -2.37, "lower_mark_eV": -5.2, "upper_mark_eV": -0.8}}, "shares_within_0.3_eV_of_the_valence_band_top_percent": {"Te 5p": 93, "Zn 3d": 4, "the rest": 3}, "shares_within_0.3_eV_of_the_conduction_band_bottom_percent": {"Te 5p": 21, "Te 5s": 9, "the rest": 70}, "shares_of_the_highest_filled_state_percent": {"Te 5p": 94, "Zn 3d": 4, "the rest": 2}, "shares_of_the_lowest_empty_state_percent": {"Te 5s": 33, "Te 5p": 1, "the rest": 67}}, "ground_state": {"method": "r²SCAN+rVV10", "program": "our DFT code", "energy_above_hull_meV_per_atom": 67, "magnetic_order": "none"}, "notes_on_the_results": {"notes": ["The rest of the states lies in shells that aren't named, such as most elements' outer s, or in no orbital, as between the atoms. At the conduction-band bottom it is so large that the named shells are a poor description. Most metals' empty p shells aren't projected on, so their neighbours' counts and shares take in part of that weight.", "The remaining notes are on the crystal's structure and ground state.", "The crystal lies 67 meV per atom above another structure of this formula, a measured one (COD 1540181) in space group F-43m."]}, "run_times": {"this_property": ["Our DFT code, r²SCAN+rVV10 single point with density of states (8 atoms, 96 k-points, 832-point k-mesh for the density of states): 11 s on 16 vCPUs (AMD EPYC)."]}}